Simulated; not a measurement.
{"formula": "Y2Ni3Zn", "space_group": "Fmmm", "property": "relaxed structure and formation energy", "method": {"name": "r²SCAN", "program": "dft", "known_error": "On magnetic metals in our tests, it missed measured formation enthalpies by 0.08 eV per atom and volumes by 2% on average. Its competing phases and elements may have used any of our builds. Put on one zero, their energies agreed within 0.13 meV per atom in nine of ten, but about one magnetic run in fifty ended in another state."}, "notes": ["A learned potential took the relaxation's first steps, and DFT finished it. No distortion of lower symmetry was looked for, except any that an order of spins or orbitals brings, so the crystal may be unstable against one.", "The hull is built from a list of measured and predicted phases of these elements, in the same method. Most of those were relaxed by a learned potential and then loosely by DFT, which in a few left the potential's cell as it was.", "In our tests the cohesive energies of 22 transition metals missed by 0.4 eV per atom on average, and a compound carries its elements' errors in proportion.", "The states at the Fermi level are averaged over about 0.1 eV.", "A label such as Y1 counts that element's sites, in the structure's order.", "The formation energy is relative to hcp Y (ferromagnetic in r²SCAN, unlike the real metal; the moments lower that metal by about 40 meV per Y atom), ferromagnetic fcc Ni and hcp Zn.", "Our list of phases has no other structure of this formula, so none was compared."], "caution": "Some of these results are doubtful; see the notes after them.", "structure": {"cell": {"a": 7.443, "b": 8.135, "c": 14.041}, "sites": [["Y", "8f", 0.25, 0.25, 0.25], ["Y", "8g", 0.2485, 0, 0], ["Ni", "8i", 0, 0, 0.1643], ["Ni", "16m", 0, 0.2461, 0.0822], ["Zn", "8i", 0, 0, 0.3335]], "relaxed_in": "r²SCAN", "before_relaxation": {"source": "a calculated one from the Alexandria database", "space_group": "Fmmm", "cell": {"a": 7.414, "b": 8.257, "c": 14.176}, "sites": [["Y", "8f", 0.25, 0.25, 0.25], ["Y", "8g", 0.247, 0, 0], ["Ni", "8i", 0, 0, 0.1647], ["Ni", "16m", 0, 0.2471, 0.0827], ["Zn", "8i", 0, 0, 0.3336]]}}, "values": {"formation_energy_eV_per_atom": -0.339, "energy_above_hull_meV_per_atom": 77, "cohesive_energy_eV_per_atom": 4.28, "band_gap_eV": 0.0, "states_at_fermi_level_per_eV_per_atom": 0.75, "unenhanced_sommerfeld_coefficient_mJ_per_K2_per_mol_of_atoms": 1.77, "density_g_per_cm3": 6.55, "volume_Å3_per_atom": 17.71, "magnetic_order": "ferromagnetic", "kind_of_order_is_decided_in_this_method": false, "net_moment_μB_per_formula_unit": 0.46, "dimensions_of_bonding": 3, "is_polar": false, "nearest_neighbours_Å": {"Ni–Ni": 2.31, "Ni–Zn": 2.38, "Y–Ni": 2.96, "Y–Zn": 2.99}, "neighbours": {"Y1": "4 Zn at 3.00 Å and 8 Ni (4 at 3.00 and 4 at 3.01 Å)", "Y2": "10 Ni (6 at 2.96 and 4 at 3.02 Å), 2 Zn at 2.99 Å and 2 Y at 3.70 and 3.74 Å", "Ni1": "2 Ni at 2.31 Å, 1 Zn at 2.38 Å and 6 Y (2 at 2.96 and 4 at 3.01 Å)", "Ni2": "2 Ni at 2.31 Å, 1 Zn at 2.38 Å and 6 Y (2 at 2.96, 2 at 3.00 and 2 at 3.02 Å)", "Zn": "3 Ni at 2.38 Å and 6 Y (2 at 2.99 and 4 at 3.00 Å)"}, "lowest_mixture_of_other_formulas": [{"formula": "Y3Ni6Zn2", "space_group": "Im-3m", "share_of_atoms": 0.611, "formation_energy_eV_per_atom": -0.42, "structure_is_from": "Alexandria"}, {"formula": "Y2Ni2Zn", "space_group": "Immm", "share_of_atoms": 0.278, "formation_energy_eV_per_atom": -0.426, "structure_is_by_analogy": true}, {"formula": "YNi", "space_group": "Pnma", "share_of_atoms": 0.111, "formation_energy_eV_per_atom": -0.374, "structure_is_from": "the Materials Project"}], "energy_above_that_mixture_meV_per_atom": 77}, "notes_on_the_results": {"notes": ["Another state ties with parallel spins, which are shown by convention.", "The magnetic order is undecided, since the lowest states are too close to rank with confidence. DFT often gives a metal weak moments that the real one lacks, so this one's may not be real."]}, "run_times": {"relaxation_and_ground_state": ["The learned potential PET-OMat, first guess at the structure, which DFT may not use (12 atoms): 8 s on 4 vCPUs (Intel Xeon).", "r²SCAN single point, 11 runs (12 atoms): from 19 s (189 k-points, light settings) to 91 s (189 k-points, spin-polarised, light settings) on 4 vCPUs (Intel Xeon), summing to 10 min.", "r²SCAN single point, 23 runs (spin-polarised): from 19 s (12 atoms, 256 k-points, light settings) to 78 s (24 atoms, 128 k-points, light settings) on 16 vCPUs, summing to 15 min.", "r²SCAN relaxation, 2 runs (spin-polarised): 28 s (12 atoms, 192 k-points, 6 steps) and 1.8 min (24 atoms, 216 k-points, 5 steps) on 16 vCPUs (Intel Xeon).", "r²SCAN single point with band energies (12 atoms, 432 k-points, bands at 193 k-points, spin-polarised): 60 s on 16 vCPUs (Intel Xeon).", "Together these used 5.4 vCPU-hours."]}}